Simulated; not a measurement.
{"formula": "LaHgTc2O8", "space_group": "P-3m1", "property": "magnetic ordering temperature, exchange couplings and magnons", "method": {"name": "r²SCAN linear response, with a classical Monte Carlo", "program": "The DFT code and UppASD 6.0.2"}, "notes": ["These values belong to the calculated collinear order, which may well not be the real one, and another order would have others.", "The spins are turned slightly, with all the electrons free to relax, and the energy is mapped on E = −Σ J e·e over pairs of unit vectors, so a positive J favours parallel spins.", "The Curie–Weiss temperature is much rougher than an ordering temperature, and can have the wrong sign where couplings compete.", "A coupling's neighbours are the number of such pairs that an atom of its first site has, on average.", "The values leave out spin–orbit coupling.", "The remaining notes are on the crystal's structure and ground state.", "Without a U, r²SCAN+rVV10 can turn an insulating oxide or halide with moments into a metal.", "r²SCAN+rVV10 can give a metal moments that are too large, or that the real one lacks, and can choose the wrong order."], "caution": "Some of these results are doubtful; see the notes after them.", "values": {"curie_temperature_K": 71, "mean_field_temperature_K": 115, "curie_weiss_temperature_K": 115, "model_keeps_the_order": true, "magnon_bandwidth_meV": 227, "spin_wave_stiffness_meV_Å2": 331, "exchange_stiffness_pJ_per_m": 0.52, "mean_spins_with_what_they_induce_μB": {"Tc": 0.5}, "chief_couplings": [{"pair": "Tc–Tc", "distance_Å": 5.05, "neighbours": 3, "J_meV": 0.36}, {"pair": "Tc–Tc", "distance_Å": 5.2, "neighbours": 3, "J_meV": 7.77}, {"pair": "Tc–Tc", "distance_Å": 6.42, "neighbours": 6, "J_meV": 0.56}, {"pair": "Tc–Tc", "distance_Å": 8.16, "neighbours": 3, "J_meV": 0.96}, {"pair": "Tc–Tc", "distance_Å": 8.26, "neighbours": 3, "J_meV": 1.39}, {"pair": "Tc–Tc", "distance_Å": 10.46, "neighbours": 6, "J_meV": -0.43}]}, "structure": {"cell": {"a": 6.416, "c": 7.077}, "sites": [["La", "1a", 0, 0, 0], ["Hg", "1b", 0, 0, 0.5], ["Tc", "2d", "1/3", "2/3", 0.2578], ["O", "2d", "1/3", "2/3", 0.4974], ["O", "6i", 0.1858, 0.8142, 0.1722]], "relaxed_in": "r²SCAN+rVV10", "starting_structure": "a calculated one from the Alexandria database"}, "ground_state": {"method": "r²SCAN+rVV10", "program": "dft", "energy_above_hull_meV_per_atom": 138, "magnetic_order": "ferromagnetic"}, "notes_on_the_results": {"notes": ["No d or f shell in it has a moment of over 0.25 μB, so the model takes the atoms with the largest moments for its spins. Such moments needn't act as rigid spins, so its temperatures may be far off.", "An oxide or a halide without a gap is often a false metal, whose couplings can be far from the real crystal's.", "In this calculation it is a metal.", "All of one atom's couplings add up to: Tc +29.7 meV. The model fades them out between 12 and 24 Å, and each sum is of the faded ones, though the chief couplings are given whole.", "In the model this order is stable against every small turn, so no spiral, canting or other order lies lower.", "Moments this small change their size as they turn, which the model leaves out, so the temperatures may be wrong by a factor of two or more.", "The magnons are from linear spin-wave theory without anisotropy. The higher magnons would be broadened by the electrons' spin flips. The model holds these small moments at a fixed size, so its magnons may be far off.", "The response is on a k-mesh of 448 points, with a smearing of 0.1 eV.", "A metal's distant couplings converge slowly. In our test on 142 metals of up to 16 atoms, by the force theorem, a k-mesh 1.5 times as fine, with the couplings faded out by 36 Å, changed the mean-field temperature by a median 1%. It changed those stiffnesses and magnon speeds that we would give as values by a median 3%, and one in ten by over 14%, and it reversed the order's stability against small turns in 9 of the metals.", "The remaining notes are on the crystal's structure and ground state.", "The crystal's strongest bonds, judged by their lengths, formed layers before its relaxation, and now form a three-dimensional network.", "The Tc ions lie on a symmetry axis and, by a rough count from the net moment, may have their d level partly filled. Uniform strains that split it led to no clearly lower state, but no run started from a Jahn–Teller distortion that alternates from ion to ion. So r²SCAN+rVV10 could have missed a gap that needs such a distortion, or an order of the orbitals or charges.", "The ground state's Fermi level lies about 0.4 eV above a gap of about 1.6 eV, with 1 electron between them for every 12 atoms."]}, "run_times": {"this_property": ["r²SCAN single point (12 atoms, 72 k-points, spin-polarised, light settings): 15 s on 4 vCPUs (Intel Xeon).", "r²SCAN single point with exchange couplings (12 atoms, 448 k-points, spin-polarised): 4.0 min on 8 vCPUs (Intel Xeon).", "UppASD, classical Heisenberg Monte Carlo temperature scan with the model's ground state and spin waves (2 spins and 468 couplings per cell, supercells of some thousands of spins): 2.9 min on 2 vCPUs (AMD EPYC).", "Together these used 39 vCPU-minutes."]}}